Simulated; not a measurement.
{"formula": "MgGa2Se4", "space_group": "P-42m", "property": "band gap under pressure", "method": {"name": "r²SCAN+rVV10, from cells of slightly less and more volume with the shape and atoms relaxed, at 0 K", "program": "dft", "known_error": "In our tests of r²SCAN on nine mostly stiff crystals without moments, the gap's dE/d ln V was on average 1.0 eV from the measured one and its dE/dP 7 meV per GPa, though a soft crystal's error per GPa can be many times that."}, "notes": ["The remaining notes are on the crystal's structure and ground state.", "The gap in r²SCAN+rVV10 is typically 20 to 30% too narrow, by our tests."], "caution": "The crystal's structure or ground state is in some doubt; see the notes after the results.", "structure": {"cell": {"a": 5.461, "c": 5.86}, "sites": [["Mg", "1a", 0, 0, 0], ["Ga", "2f", 0.5, 0, 0.5], ["Se", "4n", 0.2702, 0.2702, 0.2508]], "relaxed_in": "r²SCAN+rVV10", "starting_structure": "a calculated one from the Alexandria database"}, "values": {"gap_slope_with_pressure_meV_per_GPa": 69.3, "gap_slope_with_log_volume_eV": -3.08, "least_direct_gap_slope_with_log_volume_eV": -3.04, "hydrostatic_bulk_modulus_GPa": 44.5}, "ground_state": {"method": "r²SCAN+rVV10", "program": "dft", "energy_above_hull_meV_per_atom": 17, "band_gap_eV": 1.76, "magnetic_order": "none"}, "notes_on_the_results": {"notes": ["With 2% less and more volume (steps of 0.02 in ln V), and the shape and atoms relaxed, the pressure changes by +0.93 and −0.85 GPa, which is a bulk modulus of 44.5 GPa. Each 1% of volume changes a by 0.25% and c by 0.50%.", "The r²SCAN+rVV10 gap changes by +60 meV when squeezed and by −63 meV when stretched, so dE/d ln V is −3.08 eV and dE/dP is 69.3 meV per GPa.", "The least direct gap changes by +60 meV when squeezed and by −62 meV when stretched, so its dE/d ln V is −3.04 eV and its dE/dP is 68.2 meV per GPa.", "The remaining notes are on the crystal's structure and ground state.", "The crystal lies 17 meV per atom above another structure of this formula, one built by analogy with a form of ZnGa₂Se₄, in space group I-4."]}, "run_times": {"this_property": ["r²SCAN+rVV10 relaxation in a fixed cell, 5 runs (7 atoms, 250 k-points): from 5 s to 7 s (both of those: 2 steps) on 16 vCPUs (AMD EPYC), summing to 30 s.", "r²SCAN+rVV10 single point with band energies, 3 runs (7 atoms, 54 k-points): from 11 s (bands at 35 k-points) to 11 s (bands at 31 k-points) on 4 vCPUs (Intel Xeon), summing to 33 s.", "Together these used 10 vCPU-minutes."]}}